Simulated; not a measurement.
{"formula": "Ag6SiO4(SO4)", "space_group": "I4_1/amd", "property": "effective masses", "method": {"name": "r²SCAN without spin–orbit coupling or phonons, as the bare bands' conductivity masses, averaged over each edge's carriers at 300 K", "program": "The DFT code and BoltzTraP2 26.3.1", "known_error": "Our tests don't cover masses that fail their checks, or that are from a gap under 0.1 eV."}, "notes": ["Carrier masses, by BoltzTraP2 on the DFT code's bands in r²SCAN without spin–orbit coupling, whose gap is 0.09 eV. They are averaged over the carriers in all of a band edge's valleys at 300 K, with one relaxation time. The figures in these notes are only a guide, and aren't given as values.", "The remaining notes are on the crystal's structure and ground state.", "r²SCAN puts Cu's and Ag's filled d levels too high, so such a compound's gap is typically 0.8 to 1.5 eV too narrow, and can close."], "caution": "Some of these results are doubtful; see the notes after them.", "values": {"electron_mass_mₑ": null, "hole_mass_mₑ": null}, "structure": {"origin_choice": 2, "cell": {"a": 6.932, "c": 18.061}, "sites": [["Ag", "8e", 0, 0.25, 0.1094], ["Ag", "16f", 0.2068, 0, 0], ["Si", "4a", 0, 0.75, 0.125], ["S", "4b", 0, 0.25, 0.375], ["O", "16h", 0, 0.0543, 0.8237], ["O", "16h", 0, 0.0749, 0.4224]], "relaxed_in": "r²SCAN", "starting_structure": "a measured one from the Crystallography Open Database"}, "ground_state": {"method": "r²SCAN", "program": "dft", "energy_above_hull_meV_per_atom": 0, "magnetic_order": "none"}, "notes_on_the_results": {"notes": ["Electrons, whose edge lies at Γ: 0.77 mₑ in the ab plane and 0.56 along c, with a harmonic mean of 0.69. Their density-of-states mass, with all bands and valleys, is 0.68 mₑ. At the edge's own wavevector, the next band lies 1.67 eV higher. Among the states within 0.1 eV of the edge, that vertical distance falls to about 1.47 eV.", "Holes, whose edge lies at Γ: 1.32 mₑ in the ab plane and 1.52 along c, with a harmonic mean of 1.38. Their density-of-states mass, with all bands and valleys, is 1.33 mₑ. At the edge's own wavevector, the next band lies 0.70 eV lower. Among the states within 0.1 eV of the edge, that vertical distance falls to about 0.42 eV.", "With a gap under 0.1 eV the masses are unsure, since a slight error in the levels could close it, or change a light mass greatly."]}, "run_times": {"this_property": ["r²SCAN single point with band energies, 5 runs (32 atoms, 147 k-points): from 20 s (bands at 20 k-points) to 2.3 min (bands at 320 k-points) on 16 vCPUs, summing to 5.6 min.", "BoltzTraP2, band interpolation and Boltzmann transport (32 atoms, 3 bands, 155 irreducible k-points): 4 s on 4 vCPUs (Intel Xeon).", "Together these used 90 vCPU-minutes."]}}